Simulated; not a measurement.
{"formula": "K3AlF6", "space_group": "I4/m", "property": "relaxed structure and ground state", "method": {"name": "RPBE", "program": "dft", "in_general": "The crystal is relaxed with density functional theory in a plane-wave PAW code, using RPBE, a GGA functional, with spin. DFT starts from a learned potential's guess (PET-MAD or PET-OMat) where that lies near the starting structure, and from the starting structure too where the guess goes far. A few collinear magnetic orders are tried wherever a moment survives, and the relaxation keeps the starting symmetry unless such an order lowers it. All this is at 0 K, for perfectly ordered crystals, without zero-point energy, spin–orbit coupling, a Hubbard U or long-range dispersion forces.", "caveats": ["This is β-K₃AlF₆, which is stable only when hot. The form at room temperature is a far larger superstructure, with other rotations of the AlF₆ octahedra."]}, "values": {"volume_Å3_per_atom": 17.35, "density_g_per_cm3": 2.47, "formation_energy_eV_per_atom": -3.057, "band_gap_eV": 6.25, "least_direct_gap_eV": 6.25, "magnetic_order": "none"}, "structure": {"cell": {"a": 13.931, "c": 8.941}, "sites": [["K", "2a", 0, 0, 0], ["K", "4d", 0, 0.5, 0.25], ["K", "8h", 0.2328, 0.4109, 0], ["K", "16i", 0.1027, 0.2149, 0.2285], ["Al", "2b", 0, 0, 0.5], ["Al", "8h", 0.0948, 0.6988, 0], ["F", "4e", 0, 0, 0.2939], ["F", "8h", 0.029, 0.3531, 0], ["F", "8h", 0.0401, 0.8196, 0], ["F", "8h", 0.1466, 0.5779, 0], ["F", "8h", 0.2172, 0.7547, 0], ["F", "8h", 0.3811, 0.564, 0], ["F", "16i", 0.0957, 0.7004, 0.2092]], "relaxed_in": "RPBE", "starting_structure": "a calculated one from the Materials Project", "before_relaxation": {"space_group": "I4/m", "cell": {"a": 13.239, "c": 8.56}, "sites": [["K", "2a", 0, 0, 0], ["K", "4d", 0, 0.5, 0.25], ["K", "8h", 0.2368, 0.412, 0], ["K", "16i", 0.1064, 0.2148, 0.226], ["Al", "2b", 0, 0, 0.5], ["Al", "8h", 0.0927, 0.6957, 0], ["F", "4e", 0, 0, 0.2902], ["F", "8h", 0.0385, 0.3467, 0], ["F", "8h", 0.0479, 0.8236, 0], ["F", "8h", 0.1353, 0.5682, 0], ["F", "8h", 0.2222, 0.7432, 0], ["F", "8h", 0.3762, 0.5618, 0], ["F", "16i", 0.0942, 0.6976, 0.2126]]}}, "notes_on_the_results": {"notes": ["Relaxed K₃AlF₆: space group I4/m, 50 atoms in the primitive cell, 17.35 Å³ per atom, 2.47 g/cm³", "Neighbours: K1 has 6 F (4 at 2.57 and 2 at 2.63 Å) [KF₆ octahedron]. K2 has 12 F (4 at 3.06, 4 at 3.11 and 4 at 3.22 Å) [distorted KF₁₂ cuboctahedron]. K3 has 7 F at 2.62 to 2.97 Å [distorted KF₇ pentagonal bipyramid]. K4 has 11 F at 2.82 to 3.37 Å. Al1 and Al2 have 6 F at 1.83 to 1.88 Å [AlF₆ octahedron]. F1, F4 and F7 have 1 Al at 1.83 to 1.87 Å and 5 K (1 at 2.62 to 2.64 and 4 at 3.01 to 3.37 Å). F2 has 1 Al at 1.87 Å and 5 K (1 at 2.95, 2 at 2.99 and 2 at 3.06 Å). F3 has 1 Al at 1.85 Å and 5 K (1 at 2.57, 2 at 2.89 and 2 at 3.36 Å). F5 has 1 Al at 1.87 Å and 5 K (1 at 2.70, 2 at 2.85 and 2 at 3.36 Å). F6 has 1 Al at 1.88 Å and 4 K (2 at 2.82, 1 at 2.86 and 1 at 2.97 Å). The shortest K–Al distance is 3.63 Å and K–K 3.68 Å.", "Formation energy: −3.057 eV per atom, from bcc K (space group Im-3m), fcc Al (space group Fm-3m) and F₂ molecules.", "Magnetism: no moments survive from a start with parallel spins.", "Band gap (RPBE): 6.25 eV, direct, at Γ."]}, "run_times": {"this_calculation": ["The learned potential PET-MAD, first guess at the structure, which DFT may not use (50 atoms): 13 s on 4 vCPUs (Intel Xeon).", "RPBE single point, 2 runs (50 atoms): 9 s (45 k-points) and 12 s (3×3×3 k-mesh, spin-polarised) on 16 vCPUs (AMD EPYC).", "RPBE relaxation (50 atoms, 3×3×3 k-mesh, 8 steps): 21 s on 16 vCPUs (AMD EPYC).", "RPBE single point with band energies, 2 runs (50 atoms, 3×3×3 k-mesh): 11 s (bands at 3 k-points) and 28 s (bands at 38 k-points) on 16 vCPUs.", "Together these used 22 vCPU-minutes."]}}